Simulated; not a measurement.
{"formula": "Nd(SO4)Cl", "space_group": "P2_1/c", "property": "band gap", "method": {"name": "HSE06, without phonons or spin–orbit coupling", "program": "our DFT code"}, "notes": ["Real 4f levels can lie within the gap, and absorb light below it.", "The remaining notes are on the crystal's structure and ground state.", "Nd is calculated as trivalent, with its 4f electrons held in the core, so their moment and levels are left out. Its PAW file is pslibrary's, regenerated with an added f projector that was set by agreement with VASP."], "structure": {"cell": {"a": 6.655, "b": 8.06, "c": 8.545, "beta": 114.12}, "sites": [["Nd", "4e", 0.1129, 0.1954, 0.2235], ["S", "4e", 0.2787, 0.5826, 0.0662], ["Cl", "4e", 0.2322, 0.0364, 0.9721], ["O", "4e", 0.1279, 0.6864, 0.1136], ["O", "4e", 0.1749, 0.581, 0.8727], ["O", "4e", 0.2903, 0.089, 0.6259], ["O", "4e", 0.4963, 0.6571, 0.1264]], "relaxed_in": "r²SCAN", "starting_structure": "a guess, made by putting other elements into another crystal's structure, and relaxing or resizing it with learned potentials"}, "values": {"band_gap_eV": 6.26, "gap_type": "direct", "valence_top_at": "Γ", "conduction_bottom_at": "Γ", "least_direct_gap_eV": 6.26}, "ground_state": {"method": "r²SCAN", "program": "our DFT code", "energy_above_hull_meV_per_atom": 0, "band_gap_eV": 5.33, "magnetic_order_without_4f_moments": "none"}, "notes_on_the_results": {"on_the_method": {"known_error": "In our tests on 19 crystals other than halides to which it gave over 6 eV, HSE06 missed the measured gap, mostly an edge of absorption, by 0.65 eV on average, and was usually too narrow."}}, "run_times": {"this_property": ["Our DFT code, HSE06 single point with band energies (28 atoms, 20 k-points, bands at 6 k-points): 6.9 min on 16 vCPUs (Intel Xeon)."]}}